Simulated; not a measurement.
{"formula": "FePS3", "space_group": "C2/m", "property": "a calculation that gave no result", "of": {"calculation": "a Mössbauer calculation", "settings": {"element": "Fe"}}, "method": {"name": "a Mössbauer calculation, for the crystal as relaxed in r²SCAN+rVV10", "program": "dft"}, "notes": ["The remaining notes are on the crystal's structure and ground state.", "r²SCAN's large moments can open a gap in a chalcogenide or pnictide of Fe, Co or Ni that is really a metal, as FeSe is, though a real gap may also be over twice as wide.", "r²SCAN+rVV10 can choose the wrong magnetic order, or give one to a crystal that really has none."], "structure": {"cell": {"a": 5.864, "b": 10.302, "c": 6.697, "beta": 107.3}, "sites": [["Fe", "4g", 0, 0.1762, 0], ["P", "4i", 0.4467, 0, 0.829], ["S", "4i", 0.239, 0, 0.2395], ["S", "8j", 0.2476, 0.3336, 0.2481]], "relaxed_in": "r²SCAN+rVV10", "starting_structure": "a measured one from the Crystallography Open Database"}, "ground_state": {"method": "r²SCAN+rVV10", "program": "dft", "energy_above_hull_meV_per_atom": 6, "magnetic_order": "antiferromagnetic"}, "notes_on_the_results": {"notes": ["The electrons settled in another state when they were calculated again."]}, "run_times": {"this_calculation": ["r²SCAN+rVV10 single point with electric field gradients, 2 runs (20 atoms, 120 k-points, spin-polarised): 49 s each on 16 vCPUs (AMD EPYC)."]}}